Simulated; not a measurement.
{"formula": "La5Cu2Ag", "space_group": "I4/mcm", "property": "magnetic moments under pressure", "method": {"name": "r²SCAN, from cells of slightly less and more volume with the shape and atoms relaxed, at 0 K", "program": "dft", "known_error": "In our tests of r²SCAN on three strongly magnetic metals, the net moment's fall with pressure was within 12% of the measured one in two of them, but three times too small in YFe₂, and in 29 crystals whose d ln m/d ln V was 1 or more, another meta-GGA found no magnetic order in half, and typically differed by a factor of two in the rest."}, "caution": "Some of these results are doubtful; see the notes after them.", "values": {"log_moment_slope_with_log_volume": null, "hydrostatic_bulk_modulus_GPa": 41.6}, "structure": {"cell": {"a": 7.551, "c": 16.088}, "sites": [["La", "4c", 0, 0, 0], ["La", "16l", 0.1623, 0.6623, 0.1458], ["Cu", "8h", 0.3812, 0.8812, 0], ["Ag", "4a", 0, 0, 0.25]], "relaxed_in": "r²SCAN", "starting_structure": "a calculated one from the Alexandria database"}, "ground_state": {"method": "r²SCAN", "program": "dft", "energy_above_hull_meV_per_atom": 46, "magnetic_order": "ferromagnetic", "kind_of_order_is_decided_in_this_method": false}, "notes_on_the_results": {"notes": ["With 2% less and more volume (steps of 0.02 in ln V), and the shape and atoms relaxed, in the same magnetic order, the pressure changes by +0.85 and −0.81 GPa, which is a bulk modulus of 41.6 GPa. Each 1% of volume changes a by 0.19% and c by 0.63%.", "The integral of the spin density's size, which is 0.29 μB per atom, changes by −0.63% when squeezed and by −0.32% when stretched. Those make no single slope, as where the spin state changes. The squeezed side alone gives a d ln m/d ln V of 0.32 and the stretched side −0.16, and neither counts as a result.", "In this method a strain lowers the structure's energy, so it is mechanically unstable, and these results are for it with its symmetry kept.", "The remaining notes are on the crystal's structure and ground state.", "The magnetic order is undecided, since the lowest states are too close to rank with confidence. DFT often gives a metal weak moments that the real one lacks, so this one's may not be real."]}, "run_times": {"this_property": ["r²SCAN relaxation in a fixed cell, 7 runs (16 atoms, 200 k-points, spin-polarised): from 74 s (1 step) to 4.5 min (4 steps) on 16 vCPUs (Intel Xeon), summing to 18 min."]}}